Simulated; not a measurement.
{"formula": "ZnV2O4", "space_group": "I4_1/a", "property": "a calculation that gave no result", "of": {"calculation": "a core-hole calculation", "settings": {"element": "O", "functional": "r2scan+u"}}, "method": {"name": "a core-hole calculation in r²SCAN+U, for the crystal as relaxed in r²SCAN+U (U = 1 eV on V)", "program": "dft"}, "notes": ["The remaining notes are on the crystal's structure and ground state.", "In our tests on oxides, the gap in r²SCAN with a U missed measured ones by 0.5 eV on average, and was about as often too wide as too narrow.", "r²SCAN+U can choose the wrong magnetic order, or give one to a crystal that really has none.", "With a U, an order of the d orbitals can distort a crystal far more than it really does."], "structure": {"origin_choice": 2, "cell": {"a": 5.976, "c": 8.332}, "sites": [["Zn", "4a", 0, 0.25, 0.125], ["V", "8d", 0, 0, 0.5], ["O", "16f", 0.0077, 0.0194, 0.7397]], "relaxed_in": "r²SCAN+U (U = 1 eV on V)", "starting_structure": "a measured one from the Crystallography Open Database"}, "ground_state": {"method": "r²SCAN+U", "program": "dft", "energy_above_hull_meV_per_atom": 0, "magnetic_order": "antiferromagnetic"}, "notes_on_the_results": {"notes": ["The DFT code gave no binding energy, since with the hole the supercell's moments or occupations changed by more than it allows for a hole.", "The remaining notes are on the crystal's structure and ground state.", "The crystal's relaxation began in space group Fd-3m with 14 atoms in the primitive cell, and didn't keep that symmetry."]}, "run_times": {"this_calculation": ["r²SCAN+U single point (28 atoms, 32 k-points, spin-polarised): 20 s on 4 vCPUs (AMD EPYC).", "PBEsol+U DFPT permittivity and Born charges with their ground state (28 atoms, 64 k-points, 64-point k-mesh for the field's response in a reduced basis, spin-polarised): 6.6 min on 16 vCPUs (AMD EPYC).", "pydefect, image-charge correction: 1 s on 4 vCPUs (Intel Xeon).", "r²SCAN+U ΔSCF core-level binding energy from a ground state and a core-hole run, with its final state rejected (56 atoms, 16 k-points, spin-polarised): 4.5 min on 16 vCPUs (AMD EPYC).", "Together these used 3.0 vCPU-hours."]}}